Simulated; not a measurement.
{"step": "CH4* → CH3* + H*", "face": "θ-CuAl₂(101)", "about": "Part of a network of reactions for the thermal atomic layer deposition of CuAl2 on itself. The slab was cut from the crystal at rev-vdW-DF2's lattice (a = 6.044, c = 4.870 Å), and is 6.3 Å thick, with its lowest 42% of atoms held and Al and Cu outermost. In rev-vdW-DF2 its surface energy is 20% above that of the lowest face that was tried, (001), at chemical potentials midway between those of the film's equilibria with its two neighbouring solids. In rev-vdW-DF2's tests of this slab with Cl, CO and an adatom, a finer k-mesh than the energies' moved an energy of adsorption by up to 0.03 eV (2.5%), a wider cell (where the site was the same) by 0.01 eV (1.1%), and more held layers by 0.11 eV (10.4%), where the percentages are of those energies' mean size. By rev-vdW-DF2's static energies this ending would take up more Al even at the film's Al-poor limit, so a lone fragment here binds to a face that would probably be partly covered. The film is taken to be this form of the crystal, though it may grow in another, or be amorphous.", "method": "Plane-wave PAW DFT in our DFT code. rev-vdW-DF2 made the structures and vibrations, from starts that learned potentials proposed, and r²SCAN+rVV10, optB88-vdW and RPBE are single points on those structures. optB88-vdW is close kin to rev-vdW-DF2, so their agreement shows little, and RPBE has no dispersion, so it binds large fragments too weakly. A star marks what is adsorbed. Each fragment is alone in its cell on a clean face, where a film that grows is crowded and rough. Energies are electronic, with no zero-point energy unless they say so. The slab is Al48Cu24, with its lowest 30 atoms held, in a cell of 1.41 nm² by 22.5 Å, with a dipole correction. Its k-mesh is 2×2 shifted for structures and 3×3 shifted for energies, which are extrapolated from a Gaussian smearing of 0.2 eV. Each energy had a search for lower electronic states. rev-vdW-DF2's also tested for a magnet, and the other methods have spin only where it found one. Wavenumbers are with the slab held still, so by the reduced mass the stretch of a bond to one of its atoms is too low, by up to about half where that atom is much the lighter. Reactants and products are each at their lowest found, and apart, from runs that aren't among those timed here. Free molecules and solids were relaxed in rev-vdW-DF2 too, in cells and meshes of their own, and each method has one cutoff for them and the slab. Atoms count as bonded within 1.22 times the sum of their covalent radii plus 0.1 Å, and hollows of different stacking aren't told apart.", "search": "The learned potential PET-MAD began 18 scans and 40 guesses with the bonds half made, and refined the lowest, which it also tried at 24 other places. Another learned potential climbed from 32 copies of the lowest tops. DFT tried 3 of the lowest paths, and a lower one may exist. Moves between sites and conformers are taken to be faster than the step. One calculator jumped between all these structures, which is the likely cause of any warning on its trajectory's energy.", "known_errors": ["Against 15 barriers of small molecules on Ru, Rh, Ir and NiAl, derived from measurements (three are those of functionals that match molecular beams, one of them RPBE), the mean absolute error was 0.41 eV (46% of the mean size) in rev-vdW-DF2, 0.50 (55%) in r²SCAN+rVV10, 0.35 (39%) in optB88-vdW and 0.16 (18%) in RPBE. On average rev-vdW-DF2 put the 7 from the gas 0.56 eV (77%) too low, the 5 splittings on the surface 0.29 eV (31%) too low and the 3 recombinations 0.28 eV (22%) too high. In rev-vdW-DF2, 29 differences between them of over 0.2 eV (0.87 on average) were 58% off, and 86% had the right sign. So rev-vdW-DF2 missed our pass mark (0.2 eV and 25%, with differences under 50% off and 85% right in sign). RPBE met it. Trends between faces are barely tested. No measured case had a halogen, a precursor or a large ligand, or was on Mo or a silicide.", "A random 162 steps were searched again on PET-MAD alone, about three times as hard and from another seed. In rev-vdW-DF2 its top was over 0.1 eV lower (about 14% of a typical barrier) in 24, and that much higher in 11. Only 10 of the lower ones were converged saddles that lead to the products, and those were at most 0.5 eV lower.", "As a test of the program alone, VASP made r²SCAN+rVV10 single points on the same structures for 1099 steps of smaller fragments without spin. Its barriers differed from our DFT code's by a mean 0.004 eV (0.6% of their mean size), and by at most 0.03."], "outcome": "The top is a saddle that was converged on DFT's forces, with a negative curvature along its mode. DFT relaxations from its two sides gave the structures before and after it. Those could stop at 0.05 eV/Å, so either may be a shelf and no true minimum.", "top_above_the_reactants_eV": {"rev-vdW-DF2": 1.62, "r²SCAN+rVV10": 1.53, "optB88-vdW": 1.69, "RPBE": 1.84, "range": "0.31 eV, 19% of their mean size (0.16 eV without RPBE)"}, "top_above_the_free_molecule_eV": {"rev-vdW-DF2": 1.5, "r²SCAN+rVV10": 1.4, "optB88-vdW": 1.54, "RPBE": 1.89, "range": "0.49 eV, 31% of their mean size (0.14 eV without RPBE)", "signs": "agree"}, "reaction_energy_eV": {"rev-vdW-DF2": 0.14, "r²SCAN+rVV10": -0.12, "optB88-vdW": 0.15, "RPBE": 0.36, "range": "0.48 eV, 249% of their mean size (0.27 eV without RPBE)", "signs": "differ"}, "rates": {"about": "By transition-state theory, at kT/h over the highest in free energy of the top and the two sides, with no tunnelling, diffusion or count of equivalent paths. Where two fragments meet, a constant is per site, and is to be multiplied by both coverages. The adsorbate's atoms vibrate harmonically on a rigid slab, with imaginary modes and those under 50 cm⁻¹ raised to that, which understates the entropy of what is loosely bound.", "°C": [200, 300, 400], "forward": {"rev-vdW-DF2_zero_point_change_to_the_top_eV": -0.17, "rev-vdW-DF2_prefactor_over_the_top_at_300_°C_per_s": "2.4e+10", "log10_rate_constant_per_s": {"rev-vdW-DF2": [-5.1, -2.4, -0.5], "r²SCAN+rVV10": [-4.1, -1.6, 0.2], "optB88-vdW": [-5.9, -3.1, -1.1], "RPBE": [-7.4, -4.3, -2.1], "range": [3.3, 2.7, 2.3], "range_without_RPBE": [1.8, 1.5, 1.3]}}, "backward": {"rev-vdW-DF2_zero_point_change_to_the_top_eV": -0.05, "rev-vdW-DF2_prefactor_over_the_top_at_300_°C_per_s": "8.5e+12", "log10_rate_constant_per_s": {"rev-vdW-DF2": [-2.3, 0.4, 2.3], "r²SCAN+rVV10": [-4.1, -1.1, 1.1], "optB88-vdW": [-3.0, -0.2, 1.8], "RPBE": [-2.3, 0.4, 2.3], "range": [1.8, 1.5, 1.2], "range_without_RPBE": [1.8, 1.5, 1.2]}}, "from_the_gas": {"about": "Of an ideal gas that is trapped at every collision, and then either leaves or takes this step, on 15 sites a nm².", "collisions_per_site_and_s_at_10_Pa": [20000.0, 18000.0, 17000.0], "log10_chance_per_collision": {"rev-vdW-DF2": [-16.4, -13.7, -11.8], "r²SCAN+rVV10": [-15.3, -12.9, -11.1], "optB88-vdW": [-16.8, -14.0, -12.1], "RPBE": [-20.5, -17.1, -14.7], "range": [5.2, 4.2, 3.6], "range_without_RPBE": [1.5, 1.1, 1.0]}}}, "in_rev-vdW-DF2": {"apart": {"CH4*": "no bond to the slab", "CH3*": "C to 1 Al", "H*": "H to 1 Al and 1 Cu"}, "along_the_path": {"before": {"eV_against_the_top_on_the_structures_mesh": -1.59, "parting_C1–H2_Å": 1.1, "bonded": "no bond to the slab"}, "top": {"eV_against_the_top_on_the_structures_mesh": 0.0, "parting_C1–H2_Å": 1.61, "bonded": "C to 1 Al; H to 1 Al and 1 Cu"}, "after": {"eV_against_the_top_on_the_structures_mesh": -1.18, "parting_C1–H2_Å": 2.86, "bonded": "C to 1 Al; H to 1 Al and 1 Cu"}}, "at_the_top": {"bonds_to_the_slab_Å": {"C1–Al(s)": [2.18], "H2–Cu(s)": [1.73], "H2–Al(s)": [1.8]}, "own_bonds_Å": {"C1–H3": 1.1, "C1–H4": 1.1, "C1–H5": 1.1}, "bader_charge_e": -0.54, "bader_charges_e": {"C1": -0.48, "H2": -0.18, "H3": 0.04, "H4": 0.04, "H5": 0.03}, "work_function_eV": {"clean": 4.6, "with_it": 4.37}, "d_band_centre_of_the_bonded_atoms_when_clean_eV": -3.3, "largest_move_of_a_slab_atom_Å": 0.07, "wavenumbers_cm-1": "1061i 58 116 212 324 362 699 782 1062 1246 1392 1417 2916 3018 3039", "structure_Å": "C1 0.00 0.00 2.11; H2 0.52 -1.02 0.98; H3 -1.05 0.00 2.45; H4 0.58 -0.71 2.72; H5 0.46 1.00 2.19; Al(s) -0.38 0.17 -0.03; Cu(s) 1.08 -1.95 -0.36"}}, "notes": ["No barrier was sought between the gas and its adsorbed state."], "run_times": ["a search for a fragment's poses with the learned potential PET-MAD (77 atoms): 89 s on 16 vCPUs (Intel Xeon).", "a search for a step's saddles with the learned potential PET-MAD (77 atoms): 979 s on 16 vCPUs (Intel Xeon).", "rev-vdW-DF2 search for a saddle and its ends in our DFT code, with the learned potential PET-MAD choosing the steps (77 atoms): 1,049 s on 16 vCPUs (Intel Xeon).", "rev-vdW-DF2 relaxation of a slab in our DFT code (72 atoms): 53 s on 16 vCPUs (Intel Xeon).", "rev-vdW-DF2 single point on a slab in our DFT code, with a search for lower electronic states, 3 runs (72 to 77 atoms): 18 to 447 s each on 16 vCPUs (AMD EPYC, Intel Xeon).", "r²SCAN+rVV10 single point on a slab in our DFT code, with a search for lower electronic states, 2 runs (72 to 77 atoms): 152 to 194 s each on 16 vCPUs (Intel Xeon).", "optB88-vdW single point on a slab in our DFT code, with a search for lower electronic states, 2 runs (72 to 77 atoms): 28 to 53 s each on 16 vCPUs (AMD EPYC, Intel Xeon).", "RPBE single point on a slab in our DFT code, with a search for lower electronic states, 2 runs (72 to 77 atoms): 21 to 79 s each on 16 vCPUs (AMD EPYC, Intel Xeon).", "searches for saddles and their ends with a learned potential, and not DFT (77 atoms): 48 s on one shared H100.", "rev-vdW-DF2 force constants of an adsorbate by finite differences in our DFT code (77 atoms): 883 s on 16 vCPUs (Intel Xeon)."]}